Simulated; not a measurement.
{"formula": "LiTiS2", "space_group": "R-3m", "property": "magnetic ground state among collinear orders", "method": {"name": "r²SCAN", "program": "dft", "known_error": "On metals with no moment on V to Ni or in an f shell in our tests, it told rightly whether a magnet has a net moment or is an antiferromagnet in 4 of 7, gave moments to 7 of 18 that have no magnetic order, and made weak magnets' moments several times too large. Its competing phases and elements may have used any of our builds. Put on one zero, their energies agreed within 0.13 meV per atom in nine of ten, but about one magnetic run in fifty ended in another state."}, "notes": ["The moments are spins alone, and a site's is that within a sphere whose radius is about 0.4 of its atom's shortest bond.", "A real form can lie above another if it is made at high pressure or temperature. DFT can also misrank two forms, as r²SCAN puts rutile above anatase, and hcp Co above bcc.", "Without a U, r²SCAN can turn an insulating sulfide or selenide with moments into a metal, as r²SCAN did GaV₄S₈ in our tests, though most such metals had no gap in HSE06 either.", "r²SCAN can give a metal moments that are too large, or that the real one lacks, and can choose the wrong order."], "caution": "Some of these results are doubtful; see the notes after them.", "values": {"magnetic_order": "antiferromagnetic", "kind_of_order_is_decided_in_this_method": true, "net_moment_μB_per_formula_unit": 0.0, "site_moments_μB": {"Ti": [0.76, -0.76]}, "list_of_orders": [{"order": "the ground state's order (spins opposed in none of the Ti–Ti pairs at 3.51 Å and all at 6.41 Å)", "energy_meV_per_magnetic_atom": -1.7}, {"order": "spins opposed in none of the Ti–Ti pairs at 3.51 Å and half at 6.41 Å", "energy_meV_per_magnetic_atom": -1.5}, {"order": "parallel spins", "energy_meV_per_magnetic_atom": 0}, {"order": "spins opposed in 1/3 of the Ti–Ti pairs at 3.51 Å and 5/6 at 6.41 Å", "energy_meV_per_magnetic_atom": 25}]}, "structure": {"cell": {"a": 3.516, "c": 18.205}, "sites": [["Li", "3a", 0, 0, 0], ["Ti", "3b", 0, 0, 0.5], ["S", "6c", 0, 0, 0.2452]], "relaxed_in": "r²SCAN", "starting_structure": "a calculated one from the Materials Project"}, "ground_state": {"method": "r²SCAN", "program": "dft", "energy_above_hull_meV_per_atom": 7}, "notes_on_the_results": {"notes": ["By their coarse meshes of k-points, the list's energies can be several meV off.", "The crystal lies 7 meV per atom above another structure of this formula, a measured one (COD 1529788) in space group P-3m1.", "Spins are parallel out to 6.09 Å, and opposed in all of the Ti–Ti pairs at 6.40 Å and in none at 7.03 Å. The spins form alternating (001) layers, 6.1 Å apart.", "This is the lowest state found from ten collinear starts. The list's distances and energies, per Ti, are from rougher runs with fewer k-points, on the structure relaxed from parallel spins. With the two compared states relaxed and with the full k-points, this state lies 4.2 meV per Ti below parallel spins. The list leaves out further states, from +25 up."]}}